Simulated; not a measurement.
{"formula": "Ni2Sn2Sb", "space_group": "P2_1/m", "property": "optical response and colour of a metal", "method": {"name": "r²SCAN", "program": "dft", "known_error": "In our tests on 21 metals, its reflectance near 633 nm missed the measured one by 4 percentage points in the median, but by 19 to 28 in copper, TiN and AuAl₂, and in an earlier test by 38 in VN."}, "notes": ["The spectrum is that of independent particles, without local fields or spin–orbit coupling. The free electrons' damping isn't calculated, but taken as 0.1 eV. The transitions between bands are smeared by 0.1 eV, and their lifetimes, which would smooth peaks and dips, are left out.", "A reflectance is a flat surface's at normal incidence, and the colour is that of its mirror reflection in daylight. They and ε are means over polarisations. The film is free-standing and has that mean ε, and the sunlight is AM1.5G. The sphere is far smaller than the wavelength, and a value for a range is a mean over photon energy.", "The lowest plasmon is taken as the first energy at which ε₁ rises through zero with an ε₂ under 2, or under 5 if that zero is sharp. The strongest peak of energy loss can lie far higher. Over 8 eV ε₁ often grazes zero, so the plasmon can be many eV wide, and another zero could have counted. Its energy hasn't been tested against measurement.", "The remaining notes are on the crystal's structure and ground state.", "r²SCAN puts grey tin, the reference for Sn, about 0.1 eV per atom too far below white tin, the metal (against the real difference in Mehl et al., arXiv:2010.07168). So a metal's formation energy can be about 0.1 eV too high for each Sn atom, as our fit to measured intermetallics also finds, with a wide scatter. That changes its energy above the hull only where elemental Sn is a competing phase."], "structure": {"cell": {"a": 5.193, "b": 4.002, "c": 9.104, "beta": 95.61}, "sites": [["Ni", "2e", 0.146, 0.25, 0.4682], ["Ni", "2e", 0.2715, 0.25, 0.1642], ["Sn", "2e", 0.6105, 0.25, 0.3886], ["Sn", "2e", 0.731, 0.25, 0.0406], ["Sb", "2e", 0.958, 0.25, 0.7238]], "relaxed_in": "r²SCAN", "starting_structure": "a calculated one from the Alexandria database"}, "values": {"unscreened_plasma_energy_of_free_electrons_eV": 4.56, "least_unscreened_plasma_energy_over_polarisations_eV": 3.78, "polarisation_of_plasmon_and_onset": "in the direction in which the crystal conducts best", "lowest_plasmon_eV": 15.81, "interband_onset_eV": null, "reflectance_percent": {"450 nm": 57, "550 nm": 61, "633 nm": 66, "650 nm": 66}, "permittivity_at_633_nm": {"ε1": -9.3, "ε2": 28}, "interband_ε2": {"0.5 eV": 84, "0.75 eV": 48, "1 eV": 47, "1.25 eV": 42, "1.5 eV": 34, "2 eV": 26, "3 eV": 17, "5 eV": 8.1}, "plasmonic_quality_−ε1/ε2_at_633_nm": 0.34, "colour_CIELAB": {"L*": 83, "a*": 2, "b*": 4, "C*": 5}, "sunlight_absorbed_by_an_opaque_piece_percent": 35, "daylight_through_a_10_nm_film_percent": 19, "width_of_hyperbolic_range_eV": 0.0, "absorption_of_a_small_sphere_in_water_um2_per_um3": {"400 to 700 nm": 13, "700 to 1350 nm": 3.7}, "mean_interband_ε2_from_800_to_2500_nm": 47}, "ground_state": {"method": "r²SCAN", "program": "dft", "energy_above_hull_meV_per_atom": 145, "magnetic_order": "none"}, "notes_on_the_results": {"notes": ["The free electrons' plasma energy is 4.56 eV (5.4 along b, 4.3 at 14° from c and 3.8 at 20° from a). The plasmon is given for light polarised in the direction in which the crystal conducts best. With the transitions between bands, the lowest plasmon lies at 15.81 eV, where that polarisation's ε₁ rises through zero and ε₂, with the free electrons' part, is 0.52.", "For light polarised in the direction in which the crystal conducts best, the ε₂ of the transitions between bands is already over 1 at 0.3 eV, the lowest energy that is looked at, so no onset is given. A clear window, in which it stays under 1 just above the plasmon, is looked for only where the plasmon lies under 5 eV.", "The absorption of a small sphere of it in water has no strong, clear peak between 0.5 and 5 eV, but rises to 60 μm² per μm³ by 5 eV. The sphere's plasmon needs ε₁ near −3.5 and a small ε₂.", "From 0.74 eV to 1.71 eV, ε₁ is negative for one polarisation and positive for another. But to count as hyperbolic it has to be larger in size than ε₂ in both, and no such range is 0.05 eV wide. Within that stretch it comes nearest at 0.98 eV, where ε is −18 + 45i along b and 8.9 + 48i at 26° from a."]}, "run_times": {"this_property": ["r²SCAN single point with independent-particle optics (10 atoms, 324 k-points, 162-point k-mesh for the optics, 156 bands, k·p interpolation between the k-points): 76 s on 16 vCPUs (Intel Xeon)."]}}